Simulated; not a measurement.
{"formula": "K2H2S", "space_group": "I4/mmm", "property": "refractive index and optical absorption", "method": {"name": "r²SCAN by independent particles, moved to HSE06's gap, without excitons, local fields, phonons or spin–orbit coupling", "program": "dft", "known_error": "In our tests on 54 crystals with direct gaps over 1.2 eV, it missed the refractive index measured below the gap by 3% on average, while Abbe numbers were about a quarter too high, and absorption near the edge was often only half the measured."}, "notes": ["Coordinates of k are in the reciprocal axes of the conventional cell.", "The remaining notes are on the crystal's structure and ground state.", "The gap in r²SCAN is typically 20 to 30% too narrow, by our tests."], "structure": {"cell": {"a": 5.358, "c": 7.142}, "sites": [["K", "4d", 0, 0.5, 0.25], ["H", "4e", 0, 0, 0.4473], ["S", "2a", 0, 0, 0]], "relaxed_in": "r²SCAN", "starting_structure": "a calculated one from the Alexandria database"}, "values": {"refractive_index_at_long_wavelengths": 1.77, "electronic_permittivity": 3.12, "refractive_index_at_589_nm": 1.82, "refractive_index_at_589_nm_by_polarisation": {"across c": 1.77, "along c": 1.91}, "birefringence_at_long_wavelengths": 0.108, "birefringence_at_589_nm": 0.132, "abbe_number": 20, "onset_of_direct_absorption_at_1_per_μm_eV": 4.82, "onset_above_band_gap_eV": 0.27, "onset_of_direct_absorption_at_10_per_μm_eV": 4.9, "direct_absorption_at_589_nm_per_μm": 0, "efficiency_of_an_ideal_solar_cell_0.5_μm_thick_by_direct_absorption_percent": 0.0}, "ground_state": {"method": "r²SCAN", "program": "dft", "energy_above_hull_meV_per_atom": 0, "magnetic_order": "none"}, "notes_on_the_results": {"notes": ["Every transition is moved up by 0.65 eV, which makes the least direct gap 4.79 eV, as in HSE06. The band gap in HSE06 is 4.55 eV, and without phonons nothing is absorbed between the two.", "The transition across r²SCAN's least direct gap, at a point near k = (0, 0, 0.47), is weak: its Kane energy 2|p|²/m is 0.36 eV, as a mean over polarisations (0.54 across c and 0.00 along c). That is summed over the 2 transitions within about 0.03 eV of the lowest. The first transition at that point whose mean Kane energy is 1 eV or more lies 0.11 eV higher.", "The polarisations' onsets lie close together: their spread, from where one reaches 1 per μm to where all do, is 0.01 eV.", "Up to 12 eV, the mean ε₂, smoothed by 0.1 eV, has 5 peaks, of which the lowest in energy and the most prominent are 4.3 at 5.2 eV, 6.7 at 6.4 eV, 2.7 at 8.0 eV and 4.2 at 9.5 eV.", "The onsets share the error of HSE06's gap. In our tests on crystals other than halides to which it gave 4 to 6 eV, HSE06 missed 14 measured band gaps by 0.4 eV on average, nearly always too narrow, and 28 edges of absorption by as much, either way."]}, "run_times": {"this_property": ["HSE06 single point with band energies (5 atoms, 75 k-points, bands at 6 k-points): 9 s on 16 vCPUs (Intel Xeon).", "r²SCAN single point with independent-particle optics (5 atoms, 192 k-points, 48-point k-mesh for the optics, 34 bands, k·p interpolation between the k-points): 22 s on 4 vCPUs (Intel Xeon).", "r²SCAN single point with independent-particle optics (5 atoms, 192 k-points, 1 k-point for the optics, 12 empty bands): 5 s on 4 vCPUs (Intel Xeon).", "Together these used 4.2 vCPU-minutes."]}}